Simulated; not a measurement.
{"formula": "Ca4AsPO", "space_group": "I4mm", "property": "point defect", "of": {"defect": "P vacancy"}, "method": {"name": "HSE06 supercell at one k-point, with the atoms held where r²SCAN left them after a search in PBEsol, and corrected for its size", "program": "VASP 6.6.1, with our DFT code for the band gap and the permittivities, and pydefect 0.10.1 for the correction", "known_error": "Seven anion vacancies' levels were 0.5 eV from measured ones on average."}, "notes": ["Charges from +3 to +1 were calculated, in a supercell of 49 atoms whose images lie 10.1 Å apart. There, at one mean-value k-point, away from Γ, VASP relaxed six defect structures with PBEsol, and then, with r²SCAN, the best at each charge that the defect held. A relaxation stops, often at its first step in the second functional, once it is predicted to gain under 4 meV more in the first or 8 meV in the second, and that gain is counted. One that runs out of steps may have up to 50 meV left. The size correction (after Kumagai and Oba) uses a static permittivity of 21 to 24 by axis.", "A shallow level's depth isn't the hybrid's own, since the model takes its mass and permittivity from the study in r²SCAN.", "The remaining notes are on the crystal's structure and ground state.", "The gap in r²SCAN is typically 20 to 30% too narrow, by our tests."], "caution": "Some of these results are doubtful; see the notes after them.", "values": {"host_band_gap_eV": 2.03, "stable_charges": [3, 2, 1, 0], "further_charges_may_be_stable": true, "transition_levels": [{"charges": "+3/+2", "above_valence_band_eV": 0.26, "below_conduction_band_eV": 1.77}, {"charges": "+2/+1", "above_valence_band_eV": 1.0, "below_conduction_band_eV": 1.03}, {"charges": "+1/0", "above_valence_band_eV": 2.03, "below_conduction_band_eV": 0.0, "kind": "shallow donor"}]}, "structure": {"cell": {"a": 4.508, "c": 15.245}, "sites": [["Ca", "2a", 0, 0, 0], ["Ca", "2a", 0, 0, 0.3455], ["Ca", "4b", 0, 0.5, 0.1679], ["As", "2a", 0, 0, 0.8071], ["P", "2a", 0, 0, 0.5342], ["O", "2a", 0, 0, 0.164]], "relaxed_in": "r²SCAN", "starting_structure": "a calculated one from the Alexandria database"}, "ground_state": {"method": "r²SCAN", "program": "our DFT code", "energy_above_hull_meV_per_atom": 1, "magnetic_order": "none"}, "notes_on_the_results": {"notes": ["VASP then ran HSE06 on three of the defect's structures and on the perfect cell, with the atoms held. Those are the states that were stable in r²SCAN or might become so, and the hybrid hasn't tested any other charge. The valence-band top is the perfect cell's highest level, moved by r²SCAN's step from its k-point to the true top, and the gap of 2.0 eV is HSE06's by our DFT code.", "As the Fermi level rises through the gap, the defect's charge goes from +3 to +2, then +1, then 0. (+3/+2) lies 0.26 eV above the valence-band top and 1.77 eV below the conduction-band bottom. (+2/+1) lies 1.00 eV above the valence-band top and 1.03 eV below the conduction-band bottom. (+1/0) is shallow: no supercell had that charge, and a hydrogen-like model with a calculated band mass of 0.32 free-electron masses binds it by under 0.01 eV. No negative state was found to be stable in the gap.", "Counting from the valence-band top, the study from r²SCAN's energies, in the same gap, has (+3/+2) at 0.25 eV; (+2/+1) at 1.02 eV; (+1/0) shallow, under 0.01 eV from the conduction-band bottom by a hydrogen-like model.", "At a charge of +3, its 9 nearest Ca (at first 2.88 to 3.23 Å away) move by 0.1 to 0.3 Å outwards. At a charge of +2, with one unpaired electron, its 9 nearest Ca (at first 2.88 to 3.23 Å away) move by 0.1 to 0.3 Å outwards. At a charge of +1, its 9 nearest Ca (at first 2.88 to 3.23 Å away) move by up to 0.2 Å outwards and 0.1 Å inwards.", "No run was made at a charge of 0, so a deeper state there isn't ruled out. No run was made at a negative charge, since the search stops where PBEsol shows no level of the defect's own for more electrons, so such a state isn't ruled out. That near the valence-band top, and at so high a charge, (+3/+2) may not lie in the gap at all, given the error of the correction for the cell's size. No search was made for a distortion that traps its electron on the host's atoms, and one so light is taken to stay free."]}, "run_times": {"this_property": ["Our DFT code, r²SCAN single point (7 atoms, 75 k-points): 5 s on 4 vCPUs (Intel Xeon).", "Our DFT code, HSE06 single point with band energies (7 atoms, 75 k-points, bands at 1 k-point): 16 s on 16 vCPUs (AMD EPYC).", "Our DFT code, r²SCAN single point with band energies (7 atoms, 147 k-points, bands at 4 k-points): 6 s on 4 vCPUs (Intel Xeon).", "Our DFT code, r²SCAN DFPT Γ-point phonons, permittivity and Born charges with their ground state (7 atoms, 100 k-points, 600-point k-mesh for the density and further k-points of its own for the field's response): 45 s on 16 vCPUs (Intel Xeon).", "pydefect, finite-size charge corrections, 12 runs: 2 to 4 s each on 4 vCPUs, summing to 33 s.", "Its runs, timed or not, include those on the perfect crystal, and the semilocal search for the defect's structures."]}}